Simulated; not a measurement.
{"formula": "Ca3Ni4Ga2", "space_group": "C2/m", "property": "plasma frequency and Fermi velocity", "method": {"name": "r²SCAN", "program": "The DFT code and BoltzTraP2 26.3.1", "known_error": "In our tests on 28 metals, its plasma frequencies missed the measured ones by 13% in the median and were mostly too high, most of all in the magnets Fe and FeSn, at 1.7 and 2.6 times the measured."}, "notes": ["BoltzTraP2 interpolated the bands from 2664 irreducible k-points. The sums over the Fermi surface are at 300 K, without spin–orbit coupling. The plasma frequency is Drude's, unscreened. All electrons are taken to have one mean free path λ, which isn't calculated. Correlations that make electrons heavier are left out."], "values": {"plasma_frequency_eV": 4.0, "rms_fermi_velocity_1e5_m_per_s": 4.6, "resistivity_times_mean_free_path_1e-16_ohm_m2": 15.2, "lowest_plasma_frequency_eV": 2.22, "highest_plasma_frequency_eV": 5.67, "resistivity_times_mean_free_path_along_best_axis_1e-16_ohm_m2": 8.46, "resistivity_times_mean_free_path_along_worst_axis_1e-16_ohm_m2": 38.8}, "structure": {"cell": {"a": 10.247, "b": 4.075, "c": 8.15, "beta": 102.48}, "sites": [["Ca", "2a", 0, 0, 0], ["Ca", "4i", 0.3779, 0, 0.6191], ["Ni", "4i", 0.0903, 0, 0.6389], ["Ni", "4i", 0.2556, 0, 0.9167], ["Ga", "4i", 0.3188, 0, 0.2219]], "relaxed_in": "r²SCAN", "starting_structure": "a calculated one from the Open Quantum Materials Database"}, "ground_state": {"method": "r²SCAN", "program": "dft", "energy_above_hull_meV_per_atom": 0, "magnetic_order": "none"}, "notes_on_the_results": {"notes": ["The plasma frequency is 5.67 eV along b, 3.32 at 22° from [101] and 2.22 at 8° from [10−1], with a root mean square of 4.00. On their own k-mesh, these sums have 0.54 states per eV and atom at the Fermi level.", "The resistivity times λ is 8.46 × 10⁻¹⁶ Ω m² along b, 18.7 at 22° from [101] and 38.8 at 9° from [10−1], with a harmonic mean of 15.2."]}, "run_times": {"this_property": ["r²SCAN single point with band energies, 8 runs (9 atoms, 300 k-points): from 13 s (bands at 134 k-points) to 36 s (bands at 1,332 k-points) on 16 vCPUs (AMD EPYC), summing to 2.9 min.", "BoltzTraP2, band interpolation and Boltzmann transport, 4 runs (9 atoms, 6 bands): from 4 s (134 irreducible k-points) to 39 s (2,664 irreducible k-points) on 4 vCPUs (AMD EPYC), summing to 53 s.", "Together these used 50 vCPU-minutes."]}}